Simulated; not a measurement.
{"formula": "RaRuCl6", "space_group": "C2/c", "property": "electric field gradients and quadrupole couplings", "method": {"name": "r²SCAN+rVV10", "program": "dft", "known_error": "In our tests on 74 crystals, none a known magnet or with a U, 83 quadrupole couplings lay typically 10% from the measured ones, but small ones can be far off, and in four salts with nearly degenerate d orbitals Fe's Mössbauer splittings were mostly 1.6 to 3 times too large."}, "notes": ["The gradients are for atoms at rest. Vzz is the tensor's principal value of largest size. A coupling is the size of eQVzz/h, for the isotope's tabulated quadrupole moment Q (Stone, IAEA, INDC(NDS)-0833, 2021). A site's number counts its element's sites in the structure's order.", "We haven't compared a gradient at Ra with measurement, so the known error doesn't cover it.", "The gradients are those of the magnetic state, whose order, uneven filling of the orbitals or slight distortion can give a site a gradient or an asymmetry that the structure's symmetry forbids. Where it makes a site's atoms differ, the largest is given. An NQR line leaves out the hyperfine field of that order, which would split it.", "The values leave out spin–orbit coupling.", "The remaining notes are on the crystal's structure and ground state.", "Nearly all the compounds of Ra from which the hull is built are copies of like elements' compounds, so a missing competing phase is likelier than usual.", "Without a U, the gap in r²SCAN+rVV10 of a compound with moments on an open d shell can be several times too narrow.", "The magnetic orders were compared without spin–orbit coupling, which is strong on Ru, and can change which is lowest.", "r²SCAN+rVV10 can choose the wrong magnetic order, or give one to a crystal that really has none."], "structure": {"cell": {"a": 9.621, "b": 8.656, "c": 10.746, "beta": 92.88}, "sites": [["Ra", "4e", 0, 0.5166, 0.25], ["Ru", "4c", 0.25, 0.25, 0], ["Cl", "8f", 0.0243, 0.1869, 0.9415], ["Cl", "8f", 0.1927, 0.4853, 0.5071], ["Cl", "8f", 0.2015, 0.2162, 0.212]], "relaxed_in": "r²SCAN+rVV10", "starting_structure": "a guess, made by putting other elements into another crystal's structure, with its cell estimated from like compounds, by learned potentials and a fit to DFT's volumes"}, "values": {"sites": {"Ra": {"Vzz_1e21_V_per_m2": 5.84, "asymmetry": 0.63}, "Ru": {"Vzz_1e21_V_per_m2": 16.8, "asymmetry": 0.09, "isotope": "101Ru", "quadrupole_coupling_size_MHz": 187, "highest_NQR_line_MHz": 56.1}, "Cl1": {"Vzz_1e21_V_per_m2": 15.7, "asymmetry": 0.11, "Vzz_axis": "towards a neighbouring Ru", "isotope": "35Cl", "quadrupole_coupling_size_MHz": 31.0, "highest_NQR_line_MHz": 15.5}, "Cl2": {"Vzz_1e21_V_per_m2": 17.0, "asymmetry": 0.1, "Vzz_axis": "towards a neighbouring Ru", "isotope": "35Cl", "quadrupole_coupling_size_MHz": 33.7, "highest_NQR_line_MHz": 16.9}, "Cl3": {"Vzz_1e21_V_per_m2": 17.2, "asymmetry": 0.21, "Vzz_axis": "towards a neighbouring Ru", "isotope": "35Cl", "quadrupole_coupling_size_MHz": 34.0, "highest_NQR_line_MHz": 17.1}}}, "ground_state": {"method": "r²SCAN+rVV10", "program": "dft", "energy_above_hull_meV_per_atom": 0, "magnetic_order": "antiferromagnetic"}, "notes_on_the_results": {"notes": ["By Löwdin's projections, Cl1's p orbital along the axis of Vzz holds 1.60 electrons, and the two across it 1.85 each on average; Cl2's p orbital along the axis of Vzz holds 1.61 electrons, and the two across it 1.88 each on average; Cl3's p orbital along the axis of Vzz holds 1.61 electrons, and the two across it 1.88 each on average. These counts move charge from anions to cations, so they compare only between sites with like neighbours, and to about 0.03 electron. In our tests such counts followed large changes of a gradient, but not always those of about 10%."]}, "run_times": {"this_property": ["r²SCAN+rVV10 single point with electric field gradients (32 atoms, 48 k-points, spin-polarised): 67 s on 16 vCPUs (Intel Xeon).", "r²SCAN+rVV10 single point (32 atoms, 48 k-points, spin-polarised): 2.4 min on 16 vCPUs (Intel Xeon).", "Together these used 57 vCPU-minutes."]}}